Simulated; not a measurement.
{"material": "P6₃/mmc Pt₂B(0001) on Fd-3m YRh₂(111)", "family": "joints between two conductors", "design": {"substrate": "YRh2", "film": "Pt2B", "fit": 1}, "method": "One abrupt interface between two stoichiometric slabs in vacuum, at 0 K, with the film strained to the substrate. Indices are on the axes of each space group's standard setting. Each crystal was relaxed beforehand in r²SCAN+rVV10 in VASP. The learned potential PET-MAD ranked its faces and endings, and with D3 chose the arrangement, and but for magnetic metals and some other magnets set the film's thinning and inner displacements and each slab's far face, which DFT holds as they are. r²SCAN+rVV10 in our DFT code (PAW, 480 eV, dipole correction) relaxed up to 6 Å on each side of the interface, and the same atoms of each slab alone, for up to three pairs of endings. The values are those of the pair with the highest work of separation less the cost of its two cuts, which is the potential's less what the bare slabs gain in DFT.", "check_against_measurements": {"summary": "The works were compared with published values for 30 pairs. The 6 pairs of solid elements, whose values rest on estimated surface energies, were 0.27 J/m² off (root mean square), but the 24 of a metal on a carbide, nitride or boride, mostly measured as liquid drops and then raised by 28% (the median by which the solid metals' calculated surface energies exceed their liquids' measured surface tensions), were 1.3 J/m² too high on average, and their differences hardly beat predicting none (1.15 against 1.26 J/m²). The work functions of 41 faces, nearly all of elements, were 0.31 eV off, and 0.11 eV too low on average. Works between other compounds, and the distance, are unchecked. About a fifth of the library was added after this comparison: most of its magnets, ordered alloys and semimetals, every crystal of over 24 atoms, and those with Pr, Nd or a noble gas.", "properties": {"work of separation": {"bar": "missed, with an error in a change of 1.18 J/m², against a bar of 0.45 and 1.44 for predicting no change", "least_change_taken_as_resolved": "1.45 J/m²"}, "contact potential": {"bar": "missed, with an error in a change of 0.41 eV, against a bar of 0.30 and 0.82 for predicting no change", "least_change_taken_as_resolved": "0.45 eV"}}}, "warnings": ["Nothing tests how far the two crystals would react in time, or whether this interface could be grown. Other faces, endings or oxygen contents can give very different values."], "caution": "Some of these results are doubtful; see the notes after them.", "substrate": {"formula": "YRh2", "space_group": "Fd-3m", "lattice_lengths_A": [7.482, 7.482, 7.482], "face": "(111)", "cells_in_the_ending": 1, "outer_planes_before_relaxing": "Y, Rh at 0.5 Å, Y at 1.1 Å, Rh₃ at 2.7 Å", "on_the_relaxed_bare_face": "each element's outermost atom lies at a depth of 0.0 Å for Y and 0.5 Å for Rh", "bare_work_function_eV": 3.65}, "film": {"formula": "Pt2B", "space_group": "P6_3/mmc", "lattice_lengths_A": [2.923, 2.923, 10.326], "face": "(0001)", "cells_in_the_ending": 1, "outer_planes_before_relaxing": "Pt, B at 1.4 Å, Pt at 2.8 Å", "on_the_relaxed_bare_face": "each element's outermost atom lies at a depth of 0.0 Å for Pt and 1.0 Å for B", "note": "The lattice lengths are the unstrained crystal's, and the bare levels the strained film's.", "bare_work_function_eV": 5.67}, "fit": "3 cells of Pt₂B(0001) on 1 of YRh₂(111), with [01-10] along [10-1], in 24.2 Å² and 45 atoms; the film is strained by +4.5% and +4.5% in the plane and −3.7% along its normal", "values": {"work_of_separation_J_per_m2": 4.96, "shortest_distance_across_A": 2.74, "contact_potential_eV": 2.02}, "standard_errors": {}, "definitions": {"work_of_separation_J_per_m2": "The energy to part the interface into two relaxed slabs, with the film still strained.", "shortest_distance_across_A": "The shortest distance between an atom of the substrate and one of the film.", "contact_potential_eV": "The film's work function less the substrate's, on the bare faces that join."}, "search": ["the learned potential PET-MAD, with D3's dispersion, relaxed 30 placings of 3 pairs of endings, and has a work of separation of 4.92 J/m² for this one", "YRh₂ ends, before relaxing and in one cell of its face, in Y, Rh at 0.5 Å, Y at 1.1 Å, Rh₃ at 2.7 Å", "Pt₂B ends, before relaxing and in one cell of its face, in Pt, B at 1.4 Å, Pt at 2.8 Å"], "other_endings": ["in the same DFT with YRh₂ ending in Y, Rh₃ at 1.6 Å, which ranks 0.84 J/m² behind: contact potential +3.23 eV and work of separation 4.05 J/m², with a bare work function of 2.44 eV for YRh₂ and Pt–Rh nearest across (its joined cell's furthest atom, of B, moved 1.51 Å; less sure, for a rearranged joined cell and a rearranged bare slab)"], "bonding": "shortest distance across 2.74 Å (Pt–Rh, the film's atom first); contacts within 1.17 times their covalent radii and 0.7 Å of both atoms' shortest: Pt–Rh 12.4 per nm² at 2.74 Å, Pt–Y 37.1 per nm² at 2.93–3.21 Å", "structure": {"cell_A": [[5.29, 0.0, 0.0], [-2.645, 4.582, 0.0], [0.0, 0.0, 40.32]], "symbols": "Rh Rh Rh Y Rh Y Rh Rh Rh Y Rh Y Rh Rh Rh Y Rh Y Pt B Pt Pt B Pt Pt B Pt Pt B Pt Pt B Pt Pt B Pt Pt B Pt Pt B Pt Pt B Pt", "substrate_atoms": 18, "positions_from_the_learned_potential_A": [[3.98, 0.75, 7.31], [1.31, 0.76, 7.32], [2.64, 3.06, 7.32], [-0.0, 3.05, 8.48], [2.65, 1.52, 9.39], [2.64, 4.58, 9.84], [1.31, 2.3, 11.48], [-1.3, 2.3, 11.48], [0.0, 4.56, 11.48], [0.0, 0.0, 13.12], [-0.0, 3.06, 13.66], [2.65, 1.53, 14.14], [-1.31, 3.8, 15.83], [1.32, 3.81, 15.82], [0.01, 1.53, 15.82], [2.65, 1.53, 17.35], [0.0, 0.0, 17.92], [0.0, 3.05, 18.74], [0.85, 1.5, 33.01], [-0.03, 3.03, 31.77], [0.85, 1.51, 30.35], [-0.03, 3.04, 28.08], [0.85, 1.51, 26.75], [-0.03, 3.04, 25.41], [1.01, 1.3, 23.05], [0.0, 3.06, 23.27], [1.3, 0.82, 20.17], [3.5, 3.02, 33.01], [2.62, 4.56, 31.77], [3.5, 3.04, 30.35], [2.62, 4.56, 28.08], [3.5, 3.04, 26.75], [2.62, 4.57, 25.41], [3.27, 3.06, 23.06], [-2.64, 4.58, 21.69], [2.72, 3.05, 20.18], [0.85, 4.55, 33.01], [2.62, 1.5, 31.77], [0.85, 4.57, 30.35], [2.62, 1.51, 28.08], [0.85, 4.56, 26.75], [2.62, 1.51, 25.41], [3.66, 0.23, 23.04], [2.65, 1.53, 21.7], [3.94, 0.71, 20.17]], "relaxed_positions_A": [[3.98, 0.75, 7.31], [1.31, 0.76, 7.32], [2.64, 3.06, 7.32], [-0.0, 3.05, 8.48], [2.65, 1.52, 9.39], [2.64, 4.58, 9.84], [1.31, 2.3, 11.48], [-1.3, 2.3, 11.48], [0.0, 4.56, 11.48], [0.0, 0.0, 13.12], [-0.0, 3.06, 13.67], [2.65, 1.52, 14.14], [-1.33, 3.8, 15.82], [1.31, 3.82, 15.82], [0.02, 1.52, 15.8], [2.65, 1.53, 17.39], [-0.0, 0.01, 17.92], [0.01, 3.05, 18.79], [0.84, 1.43, 33.05], [-0.04, 2.96, 31.81], [0.84, 1.44, 30.39], [-0.04, 2.97, 28.12], [0.85, 1.44, 26.79], [-0.04, 2.97, 25.46], [1.02, 1.31, 23.09], [0.02, 3.08, 23.31], [1.3, 0.83, 20.19], [3.49, 2.96, 33.05], [2.61, 4.49, 31.81], [3.49, 2.97, 30.39], [2.61, 4.5, 28.12], [3.49, 2.97, 26.79], [2.61, 4.5, 25.46], [3.27, 3.06, 23.08], [-2.63, 4.58, 21.74], [2.72, 3.06, 20.19], [0.84, 4.48, 33.05], [2.61, 1.44, 31.81], [0.84, 4.5, 30.39], [2.61, 1.44, 28.12], [0.85, 4.5, 26.79], [2.61, 1.44, 25.46], [3.68, 0.26, 23.08], [2.64, 1.53, 21.73], [3.94, 0.7, 20.2]], "largest_force_eV_per_A": 0.01}, "notes_on_the_results": {"warnings": ["The joined cell has rearranged, moving an atom of B in Pt₂B by 1.5 Å, and another search could end elsewhere.", "Alone, the slab of Pt₂B has rearranged, moving an atom of B by 2.8 Å. Its bare levels are that slab's, and the work is measured against it."]}, "run_times": ["structure search with the learned potential PET-MAD and D3 (45 atoms): 165 s on 16 vCPUs (AMD EPYC).", "r²SCAN+rVV10 relaxation of a slab in our DFT code, 4 runs (18 to 45 atoms): 37 to 177 s each on 16 vCPUs (AMD EPYC, Intel Xeon).", "r²SCAN+rVV10 single point of a slab in our DFT code, 4 runs (18 to 45 atoms): 29 to 176 s each on 16 vCPUs (AMD EPYC, Intel Xeon).", "r²SCAN+rVV10 relaxation of a slab in our DFT code (18 atoms): 116 s on 16 vCPUs (AMD EPYC).", "r²SCAN+rVV10 single point of a slab in our DFT code (18 atoms): 47 s on 16 vCPUs (AMD EPYC)."]}